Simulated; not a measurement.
{"formula": "C7H7ClCuNO2", "space_group": "P2_1/c", "property": "orbital make-up of the electronic states", "method": {"name": "r²SCAN+rVV10, with Löwdin's projections of the states", "program": "our DFT code", "known_error": "In our tests on 61 crystals, our DFT code and VASP agreed within 0.05 eV on a centre and 1 point on a share nine times in ten, but another choice of orbitals often changes a share by 10 to 60% of itself, and typically moves a centre by 0.1 eV, or by 0.3 for an early metal's d and 0.7 for a metal's p."}, "notes": ["Our DFT code projects the states on free atoms' orbitals, made orthogonal by Löwdin's method, and our own script averages over energy, so counts and shares are approximate.", "A shell's centre is the mean energy of the middle 80% of its filled states, over all its element's atoms, and its marks are the means around their 10% and 90% points. Its count includes its share of the bonds, so a formally empty shell has one too.", "Energies are from the valence-band top, and states are counted down to −12 eV. A shell may have gaps between its marks, so its centre is a mean and needn't be a level. Weight in a distant band can pull a mark far out, and the centre too.", "The shares of the highest filled and the lowest empty state are means over any states that are degenerate with them. Those within 0.3 eV can differ, since a flatter band nearby can outweigh that state.", "The rest of the states lies in shells that aren't named, such as most elements' outer s, or in no orbital, as between the atoms. Most metals' empty p shells aren't projected on, so their neighbours' counts and shares take in part of that weight.", "The remaining notes are on the crystal's structure and ground state.", "r²SCAN binds monovalent Cu in halides too weakly against divalent Cu and the metal, by 0.3 to 0.5 eV for each Cu atom in our tests against measurement. So it makes the real CuCl, CuBr and CuI unstable, and halides with less Cu too stable.", "r²SCAN+rVV10 puts Cu's and Ag's filled d levels too high, so such a compound's gap is typically 0.6 to 1.1 eV too narrow, and can close."], "caution": "Some of these results are doubtful; see the notes after them.", "values": {"filled_shells": {"N 2p": {"electrons_per_atom": 3.3, "centre_eV": -5.91, "lower_mark_eV": -9.7, "upper_mark_eV": -3.2}, "H 1s": {"electrons_per_atom": 0.6, "centre_eV": -6.84, "lower_mark_eV": -10.1, "upper_mark_eV": -4.7}, "Cu 3d": {"electrons_per_atom": 9.8, "centre_eV": -0.9, "lower_mark_eV": -3.0, "upper_mark_eV": -0.1}, "C 2p": {"electrons_per_atom": 2.5, "centre_eV": -6.53, "lower_mark_eV": -9.9, "upper_mark_eV": -3.2}, "O 2p": {"electrons_per_atom": 4.4, "centre_eV": -6.04, "lower_mark_eV": -9.8, "upper_mark_eV": -3.5}, "Cl 3p": {"electrons_per_atom": 5.6, "centre_eV": -3.96, "lower_mark_eV": -5.3, "upper_mark_eV": -1.1}}, "shares_within_0.3_eV_of_the_valence_band_top_percent": {"Cu 3d": 76, "Cl 3p": 16, "N 2p": 3, "C 2p": 1, "the rest": 3}, "shares_within_0.3_eV_of_the_conduction_band_bottom_percent": {"C 2p": 73, "O 2p": 15, "N 2p": 4, "H 1s": 3, "Cu 3d": 1, "the rest": 4}, "shares_of_the_highest_filled_state_percent": {"Cu 3d": 76, "Cl 3p": 14, "N 2p": 4, "C 2p": 1, "H 1s": 1, "the rest": 3}, "shares_of_the_lowest_empty_state_percent": {"C 2p": 75, "O 2p": 16, "N 2p": 3, "H 1s": 3, "Cu 3d": 1, "the rest": 3}}, "structure": {"cell": {"a": 3.655, "b": 15.549, "c": 13.325, "beta": 97}, "sites": [["N", "4e", 0.2457, 0.1623, 0.1113], ["H", "4e", -0.0047, 0.2555, 0.8267], ["H", "4e", 0.0729, 0.5942, 0.1784], ["H", "4e", 0.136, 0.1186, 0.7426], ["H", "4e", 0.1776, 0.5492, 0.3015], ["H", "4e", 0.2685, 0.0401, 0.2618], ["H", "4e", 0.4242, 0.23, -0.0063], ["H", "4e", 0.4261, 0.5548, 0.0521], ["Cu", "4e", 0.2536, 0.0551, 0.0321], ["C", "4e", 0.0309, 0.0831, 0.2498], ["C", "4e", 0.0912, 0.2439, 0.2529], ["C", "4e", 0.1279, 0.1657, 0.2039], ["C", "4e", 0.1674, 0.18, 0.7063], ["C", "4e", 0.2884, 0.184, 0.6111], ["C", "4e", 0.3262, 0.236, 0.067], ["C", "4e", 0.3755, 0.1041, 0.5601], ["O", "4e", 0.3166, 0.0332, 0.5964], ["O", "4e", 0.4813, 0.6139, 0.025], ["Cl", "4e", 0.3083, 0.5826, 0.5888]], "relaxed_in": "r²SCAN+rVV10", "starting_structure": "a measured one from the Crystallography Open Database"}, "ground_state": {"method": "r²SCAN+rVV10", "program": "our DFT code", "energy_above_hull_meV_per_atom": 188, "magnetic_order": "none"}, "notes_on_the_results": {"notes": ["What a shell has below the lowest energy that is counted, as in the 2s bands of N, O and F, is left out, so its count can be short. That limit may run through a band here, so the marks and centres of H 1s may depend on it.", "The remaining notes are on the crystal's structure and ground state.", "Its volume ends 6% smaller than in the measured structure from which it began. The calculation leaves out thermal and zero-point expansion."]}, "run_times": {"this_property": ["Our DFT code, r²SCAN+rVV10 single point with density of states (76 atoms, 63 k-points, 300-point k-mesh for the density of states): 3.9 min on 16 vCPUs (AMD EPYC)."]}}